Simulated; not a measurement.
{"formula": "BaCaPb", "space_group": "Pnma", "property": "Seebeck coefficient against doping and temperature", "of": {"carriers": "electrons"}, "method": {"name": "Boltzmann equation at a constant relaxation time, on r²SCAN's bands with spin–orbit coupling", "program": "The DFT code and BoltzTraP2 26.3.1", "known_error": "In our tests on 18 doped crystals with gaps under 1 eV in r²SCAN, it missed 76 measured coefficients by 24 μV/K in the median, and nine in ten by under 100. Our checks add no k-points between the lines that a note describes, so a value can occasionally be off by several times what they show, above all where many bands cross near an edge, as in a supercell."}, "notes": ["The undoped values hang on the gap, and the coefficient above all on the assumption that electrons and holes have the same relaxation time. At 300 K they hold only for a perfect crystal, since a real one's defects can outnumber so few carriers.", "Each mass is that of one parabolic band with as many electrons and the same conductivity or Seebeck coefficient. Those are of the electrons alone, and count the undoped crystal's own among them.", "The values without an axis are for grains of all orientations side by side.", "While one sign of carrier conducts, the coefficient depends on how the relaxation time changes with energy, and not on its length. The second set of values has scattering in proportion to the density of states, which in doped crystals missed measurements by more, nearly always falling short, and sometimes had the wrong sign.", "Doping only moves the Fermi level in the static crystal's bands, which is crude at 10²¹ per cm³. Phonon drag and polarons are left out, and whether the crystal can be so doped or so heated isn't calculated.", "The remaining notes are on the crystal's structure and ground state.", "The ground state's two gaps alone don't show whether spin–orbit coupling has inverted the bands.", "Without spin–orbit coupling, the gap in r²SCAN of a compound of Pb, Bi or Po can be far wider than the real one, as it is in PbTe and Bi₂Te₃.", "With spin–orbit coupling a gap in r²SCAN is usually too narrow, unless the bands are inverted, so it needn't be nearer the real one than the gap without."], "caution": "Some of these results are doubtful; see the notes after them.", "values": {"net_doping_per_cm3": [1e+18, 1e+19, 1e+20, 1e+21], "seebeck_coefficient_microvolt_per_K": {"300 K": [-377, -189, -61, -54], "600 K": [-170, -254, -132, -80], "900 K": [-105, -148, -192, -102]}, "seebeck_coefficient_with_scattering_by_density_of_states_microvolt_per_K": {"300 K": [-336, -146, -15, 76], "600 K": [-276, -210, -50, 63], "900 K": [-190, -184, -99, 37]}, "seebeck_coefficient_by_axis_microvolt_per_K": {"a": {"300 K": [-384, -197, -61, -100], "600 K": [48, -216, -158, -134], "900 K": [28, -38, -223, -150]}, "b": {"300 K": [-376, -188, -60, -41], "600 K": [-194, -254, -126, -60], "900 K": [-114, -152, -179, -81]}, "c": {"300 K": [-376, -187, -65, -48], "600 K": [-338, -280, -140, -82], "900 K": [-263, -268, -210, -112]}}, "conductivity_over_relaxation_time_1e18_per_ohm_m_s": {"300 K": [0.092, 0.89, 6.8, 27], "600 K": [0.34, 0.8, 5.7, 24], "900 K": [1.4, 1.5, 4.2, 20]}, "conductivity_over_relaxation_time_by_axis_1e18_per_ohm_m_s": {"a": {"300 K": [0.031, 0.31, 2.6, 16], "600 K": [0.19, 0.32, 2.3, 15], "900 K": [0.84, 0.85, 2.0, 13]}, "b": {"300 K": [0.2, 1.9, 14, 50], "600 K": [0.69, 1.7, 12, 43], "900 K": [2.6, 3.0, 8.4, 36]}, "c": {"300 K": [0.048, 0.46, 3.5, 16], "600 K": [0.14, 0.41, 3.0, 14], "900 K": [0.56, 0.67, 2.3, 12]}}, "undoped_seebeck_coefficient_microvolt_per_K": {"300 K": -201, "600 K": -129, "900 K": -99}, "undoped_seebeck_coefficient_with_scattering_by_density_of_states_microvolt_per_K": {"300 K": -535, "600 K": -279, "900 K": -190}, "undoped_seebeck_coefficient_by_axis_microvolt_per_K": {"a": {"300 K": 256, "600 K": 107, "900 K": 36}, "b": {"300 K": -272, "600 K": -159, "900 K": -109}, "c": {"300 K": -579, "600 K": -338, "900 K": -262}}, "undoped_conductivity_over_relaxation_time_1e18_per_ohm_m_s": {"300 K": 0.0063, "600 K": 0.32, "900 K": 1.3}, "undoped_conductivity_over_relaxation_time_by_axis_1e18_per_ohm_m_s": {"a": {"300 K": 0.004, "600 K": 0.19, "900 K": 0.84}, "b": {"300 K": 0.013, "600 K": 0.63, "900 K": 2.6}, "c": {"300 K": 0.0024, "600 K": 0.13, "900 K": 0.55}}, "undoped_carriers_of_each_sign_per_cm3": {"300 K": 4.8e+16, "600 K": 3.1e+18, "900 K": 2e+19}, "fermi_level_above_the_conduction_band_bottom_eV": {"300 K": [-0.05, 0.02, 0.16, 0.36], "600 K": [-0.1, -0.04, 0.12, 0.33], "900 K": [-0.09, -0.07, 0.06, 0.29]}, "conductivity_mass_in_electron_masses": {"300 K": [0.31, 0.32, 0.42, 1.0], "600 K": [0.38, 0.39, 0.5, 1.2], "900 K": [0.59, 0.6, 0.7, 1.4]}, "seebeck_mass_in_electron_masses": {"300 K": [0.41, 0.4, 0.45, 1.8], "600 K": [0.45, 0.46, 0.55, 1.4], "900 K": [0.64, 0.64, 0.72, 1.2]}, "highest_power_factor_over_relaxation_time_1e10_W_per_m_K2_s": {"300 K": 7.8, "600 K": 15, "900 K": 22}, "doping_at_that_power_factor_per_cm3": {"300 K": 1e+21, "600 K": 1e+21, "900 K": 7e+20}, "seebeck_coefficient_at_that_power_factor_microvolt_per_K": {"300 K": -54, "600 K": -81, "900 K": -118}, "with_a_coefficient_of_at_least_100_microvolt_per_K": {"highest_power_factor_over_relaxation_time_1e10_W_per_m_K2_s": {"300 K": 3.3, "600 K": 12}, "doping_at_that_power_factor_per_cm3": {"300 K": 2e+19, "600 K": 3e+20}, "seebeck_coefficient_at_that_power_factor_microvolt_per_K": {"300 K": -147, "600 K": -100}}, "gap_of_these_bands_eV": 0.32}, "structure": {"cell": {"a": 8.955, "b": 5.354, "c": 9.745}, "sites": [["Ba", "4c", 0.0208, 0.25, 0.1816], ["Ca", "4c", 0.144, 0.25, 0.5724], ["Pb", "4c", 0.2758, 0.25, 0.8927]], "relaxed_in": "r²SCAN", "starting_structure": "a calculated one from the Materials Project"}, "ground_state": {"method": "r²SCAN", "program": "dft", "energy_above_hull_meV_per_atom": 0, "magnetic_order": "none"}, "notes_on_the_results": {"notes": ["The undoped crystal's own electrons and holes change the coefficient by 10 μV/K or more up to 10¹⁹ per cm³ at 600 K and up to 10²⁰ at 900 K, and the second set's often at heavier doping and lower temperature too. Those values hang on the gap, and on giving electrons and holes the same relaxation time. r²SCAN usually makes a gap too narrow.", "The bands have a gap of 0.32 eV, against a gap of 0.51 eV without spin–orbit coupling.", "Within 0.3 eV of their bottom, the conduction bands have minima at Γ (one valley).", "The sums count the calculated bands' states within 1.2 eV of the band edges, with BoltzTraP2's limit on the Fermi function's argument (fd._FD_XMAX) set to 60. For the second set, our script finds the mean squared velocity at each energy in bins of 0.005 meV, on up to eight randomly shifted k-meshes.", "BoltzTraP2 interpolated the bands from 447 k-points that symmetry leaves distinct, and misses further points near the edges by about 2 meV. The crystal's lattice planes lie up to 9.7 Å apart, so each k-point near a band edge was put on a line of 12 across the zone, at right angles to those planes. As a check, the sums were repeated with lines of half as many, and with a Fourier series that is smoother from one line to the next, each time with other random shifts. That changes the given tables of Seebeck coefficients and conductivities by 4% or less, with a coefficient's size taken as at least 86 μV/K and at most 500.", "The highest power factor is sought among the dopings of 10¹⁷ to 10²¹ per cm³ that give the coefficient the carriers' own sign, and leave the Fermi level within 0.5 eV of the gap. At 300 K it is still rising at one of those limits. At 300 and 600 K its coefficient is under 100 μV/K in size, so the carriers' own conduction of heat would leave a poor thermoelectric."]}, "run_times": {"this_property": ["r²SCAN+SOC single point with band energies, 4 runs (12 atoms, 54 k-points): from 29 s (bands at 24 k-points) to 84 s (bands at 97 k-points) on 16 vCPUs (AMD EPYC), summing to 4.1 min.", "r²SCAN+SOC single point with band energies (12 atoms, 54 k-points, bands at 194 k-points): 2.0 min on 16 vCPUs (Intel Xeon).", "BoltzTraP2, band interpolation and Boltzmann transport, 3 runs (12 atoms, 16 bands): from 19 s to 27 s (both of those: 447 irreducible k-points) on 4 vCPUs (AMD EPYC), summing to 71 s.", "BoltzTraP2, band interpolation and search for valleys (12 atoms, 16 bands, 259 irreducible k-points): 8 s on 4 vCPUs (AMD EPYC).", "Together these used 1.7 vCPU-hours."]}}